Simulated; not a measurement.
{"formula": "KAuPuS3", "space_group": "Cmcm", "property": "magnetic ordering temperature, exchange couplings and magnons", "method": {"name": "r²SCAN+rVV10 fit to collinear orders' energies, with a classical Monte Carlo", "program": "The DFT code and UppASD 6.0.2", "known_error": "Our tests had too few crystals with such spins to give its error."}, "notes": ["These values belong to the calculated collinear order, which may well not be the real one, and another order would have others.", "The couplings are from the energies of collinear orders, with the relaxed crystal held. 12 runs were made, in cells of up to 24 atoms. The k-meshes have 40 to 80 points.", "The Curie–Weiss temperature is much rougher than an ordering temperature, and can have the wrong sign where couplings compete.", "With the same couplings, quantum spins S would have mean-field and Curie–Weiss temperatures (S + 1)/S times as large as these classical ones.", "The remaining notes are on the crystal's structure and ground state.", "A partly filled 5f shell has several states in r²SCAN, and a calculation can end in one that is up to 0.1 eV per atom above the lowest, with another gap and another ranking of the magnetic orders.", "r²SCAN puts the filled 5f levels of plutonium too high and the empty ones too low, so the real gap may be much wider than r²SCAN's.", "r²SCAN+rVV10 can choose the wrong magnetic order, or give one to a crystal that really has none."], "caution": "Some of these results are doubtful; see the notes after them.", "values": {"neel_temperature_K": null}, "structure": {"cell": {"a": 4.083, "b": 13.878, "c": 10.33}, "sites": [["K", "4c", 0, 0.2654, 0.25], ["Au", "4c", 0, 0.5686, 0.25], ["Pu", "4a", 0, 0, 0], ["S", "4c", 0, 0.9418, 0.25], ["S", "8f", 0, 0.3725, 0.5347]], "relaxed_in": "r²SCAN+rVV10", "starting_structure": "a calculated one from the Alexandria database"}, "ground_state": {"method": "r²SCAN+rVV10", "program": "dft", "energy_above_hull_meV_per_atom": 5, "magnetic_order": "antiferromagnetic", "kind_of_order_is_decided_in_this_method": false}, "notes_on_the_results": {"notes": ["Because of the f moments of Pu, none of the figures below is given as a value.", "They are fitted to E = −Σ J e·e over pairs of unit vectors, so a positive J favours parallel spins. There are 4 couplings, out to 7.2 Å, which take in those of longer bonds. Of the couplings, 1 is too small to tell from none, and taken as none. The model lacks a coupling between spins two steps apart along a row of neighbours, at 8.2 Å, which no order in a merely doubled cell can show. The fit misses the energies by 0.29 meV per spin, where those energies span 41 meV per spin. The spins are Pu 4.0 μB, by the orders' net moments. Spin–orbit coupling is left out, and the functional describes the f moments of Pu badly, so what follows may be far from the truth.", "The chief couplings in meV, each with the first atom's number of such neighbours: Pu–Pu +7.9 (2 at 4.08 Å), +12.8 (2 at 5.16 Å), +0.5 (4 at 6.58 Å).", "All of one atom's couplings add up to: Pu +43.4 meV.", "In the model this order is stable against every small turn, so no spiral, canting or other order lies lower. But the coupling that the model lacks, two steps along a row, can turn such an order into a spiral, and usually lowers the ordering temperature. So a spiral isn't ruled out for the crystal.", "In a classical Monte Carlo (UppASD) it orders at 73 K, against 168 K in mean field. In one direction its order has next to no stiffness, since its layers or chains are hardly coupled or since couplings cancel, and a lone layer or chain of such spins never quite orders. So the Monte Carlo's figure is only an estimate: the temperature at which the order spreads across the finite sample that was simulated, or across one of its layers. Whether and where the real crystal orders would depend on its anisotropy and on quantum fluctuations, which are left out. The Curie–Weiss temperature is +168 K for these classical spins.", "Magnons, by UppASD's linear spin-wave theory without anisotropy: their band is 41 meV wide, and a softer mode lies below the long waves, so no speed is given for them.", "The remaining notes are on the crystal's structure and ground state.", "The ground state's moments on plutonium are the spins alone, without the orbital moments that spin–orbit coupling brings. The real moments on plutonium, and their order, may be quite different, or they may vanish.", "The magnetic order is undecided, since the lowest states are too close to rank with confidence."]}, "run_times": {"this_property": ["r²SCAN+rVV10 single point, 11 runs (spin-polarised): from 39 s (12 atoms, 80 k-points) to 3.1 min (24 atoms, 40 k-points) on 16 vCPUs, summing to 21 min.", "r²SCAN+rVV10 single point (12 atoms, 80 k-points, spin-polarised): 98 s on 4 vCPUs (Intel Xeon).", "UppASD, classical Heisenberg Monte Carlo temperature scan with the model's ground state and spin waves (4 spins and 16 couplings per cell, supercells of some thousands of spins): 39 s on 16 vCPUs (AMD EPYC).", "Together these used 5.9 vCPU-hours."]}}